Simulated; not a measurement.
{"material": "amorphous Zr₅₉Hf₄₁ oxynitride with 5% N", "family": "amorphous high-κ oxides", "design": {"base": "Zr", "second": "Hf", "second_percent": 41, "third": null, "third_percent": 0, "fourth": null, "fourth_percent": 0, "nitrogen": 5}, "nominal_atomic_percent": {"Hf": 13.89, "N": 3.31, "O": 62.81, "Zr": 19.99}, "method": "One cell of this glass, which learned potentials quenched from the melt and DFT then relaxed. One cell's values scatter about the glass's. Springs kept the hot anions from pairing. So fast a quench leaves more disorder than a real glass has, and the composition may really crystallise or unmix. VASP then calculated the cells in r²SCAN+rVV10 at one k-point, without spin. A cell counts as relaxed if no force is over 0.15 eV/Å. A learned potential proposes how the ions follow a strain or a field, and directions in which it slides are pinned. That can leave one cell's modulus a fifth too high. The moduli are Voigt's averages, an upper bound. Neighbours are counted within 1.32 times the cation's usual distance to its three nearest anions, and their means are over the cations. The mean bond length averages each kind of bond's median. The formation energy is from the elements' crystals and molecules, whose runs had their own cutoff and k-meshes, with no correction. The electrons' responses are plain r²SCAN's. The spectrum is of independent electrons on a finer mesh, with the empty bands raised by HSE06's shift. Tauc's line is fitted where α is 30,000 to 200,000 per cm, and no gap is given where it ends well below the cells' lowest transitions. The index is at 633 nm, from ε∞ in a finite field, with that spectrum's dispersion.", "check_against_measurements": {"summary": "Against measurements on dense films and bulk glasses of oxides and oxynitrides, this method's mean error, and its root-mean-square error in a change, were: density 1% low and 5% (45 cases); Young's modulus 18% low and 21% (29 cases); index 1% high and 3% (34 cases); dielectric constant κ 3% low and 37% (76 cases); Tauc gap 13% low and 23% (31 cases, and 1 with no value). Over amorphous materials of all sorts, they were 1% high and 2% for 50 bond lengths, and 1% high and 13% for 53 coordination numbers. No formation energy or thermal conductivity was compared.", "properties": {"density": {"bar": "met", "least_change_taken_as_resolved": "12%"}, "Young's modulus": {"bar": "missed, with an error in a change of 21% (23% among films), against a bar of 11% and 64% for predicting no change", "least_change_taken_as_resolved": "26%"}, "refractive index": {"bar": "missed, with an error in a change of 4.1% among films, against a bar of 3.5% and 19% for predicting no change", "least_change_taken_as_resolved": "7%"}, "dielectric constant κ": {"bar": "missed, with an error in a change of 37% (45% among films), against a bar of 15% and 90% for predicting no change", "least_change_taken_as_resolved": "57%"}, "Tauc gap": {"bar": "missed, with an error in a change of 23%, against a bar of 9% and 39% for predicting no change", "least_change_taken_as_resolved": "26%"}, "mean bond length": {"bar": "missed, with an error in a change of 2.7% among films, against a bar of 2% and 22% for predicting no change", "least_change_taken_as_resolved": "4%"}, "mean coordination number": {"bar": "missed, with an error in a change of 13% (15% among films), against a bar of 10% and 69% for predicting no change", "least_change_taken_as_resolved": "17%"}}}, "known_limit": "In the comparison with measurements, five of nine films with much La or Zr had a calculated κ of 1.6 to 1.8 times the measured one, though two of LaLuO₃ had a third too little. So a rise in κ that comes from adding either may not be real.", "atoms_in_the_cell": {"Hf": 14, "N": 4, "O": 62, "Zr": 20}, "density_g_per_cm3": 7.07, "youngs_modulus_gpa": 144.327, "mean_coordination": 6.265, "mean_bond_length_angstrom": 2.118, "formation_energy_ev_per_atom": -3.556, "static_dielectric_constant": 22.592, "refractive_index": 2.188, "tauc_gap_ev": 4.009, "bulk_modulus_gpa": 118.52, "shear_modulus_gpa": 55.637, "electronic_dielectric_constant": 4.606, "hse06_gap_between_levels_at_gamma_ev": 4.108, "failures": [], "structure_from_the_learned_potential": {"cubic_cell_side_angstrom": 10.83, "positions_angstrom": {"Hf": [[7.085, 8.071, 5.829], [0.969, 4.302, 2.159], [5.867, 3.851, 5.522], [8.569, 4.932, 3.643], [9.387, 1.593, 2.289], [9.754, 10.778, 5.253], [1.693, 1.546, 0.055], [7.035, 10.549, 3.607], [10.499, 0.237, 8.173], [5.01, 1.297, 10.13], [3.987, 10.483, 4.783], [1.027, 5.97, 8.999], [9.559, 3.117, 10.055], [2.506, 7.265, 3.21]], "N": [[7.448, 5.999, 1.588], [10.119, 5.61, 2.286], [1.295, 3.772, 4.076], [3.115, 9.331, 3.243]], "O": [[7.408, 8.639, 9.985], [5.884, 2.109, 6.441], [4.335, 8.406, 10.767], [4.811, 4.892, 1.144], [10.754, 9.433, 4.036], [10.588, 4.877, 10.346], [6.94, 0.942, 9.279], [5.145, 0.379, 3.086], [10.509, 7.5, 9.373], [3.574, 8.214, 8.282], [8.287, 3.219, 2.512], [3.045, 6.186, 4.808], [0.754, 6.942, 4.241], [0.452, 0.882, 6.358], [8.214, 6.237, 9.216], [7.934, 3.829, 5.302], [6.798, 4.949, 7.15], [8.356, 10.629, 1.982], [2.488, 2.926, 1.306], [1.891, 7.314, 10.408], [5.266, 3.218, 9.187], [8.689, 3.476, 8.337], [0.71, 10.775, 0.946], [6.325, 8.892, 2.599], [7.255, 9.344, 7.543], [10.795, 5.14, 7.493], [5.523, 2.276, 1.055], [3.083, 1.806, 9.33], [5.921, 10.217, 5.434], [5.766, 7.419, 7.334], [8.794, 1.54, 0.272], [8.156, 6.993, 3.988], [2.657, 1.009, 3.7], [0.016, 2.683, 1.202], [9.596, 9.979, 9.679], [8.763, 0.812, 7.019], [7.776, 4.083, 10.704], [4.394, 4.751, 6.781], [2.706, 4.873, 9.58], [9.626, 8.063, 1.024], [3.296, 8.981, 5.968], [5.885, 10.547, 0.383], [2.262, 5.8, 1.797], [3.159, 0.737, 6.276], [8.392, 1.096, 4.18], [4.607, 3.049, 4.046], [2.114, 6.303, 7.261], [9.978, 5.127, 5.114], [1.067, 8.373, 1.963], [3.425, 0.479, 0.795], [4.823, 10.53, 8.56], [0.237, 1.871, 9.397], [8.545, 7.042, 6.732], [6.387, 4.853, 3.62], [5.525, 7.233, 4.874], [4.313, 7.304, 2.1], [8.251, 9.423, 4.798], [2.01, 3.409, 6.715], [10.074, 9.422, 7.071], [1.387, 10.159, 9.039], [5.294, 6.294, 9.655], [0.071, 1.097, 3.71]], "Zr": [[7.871, 10.528, 10.797], [3.927, 6.975, 6.522], [1.665, 2.092, 5.208], [3.006, 10.054, 7.775], [1.305, 10.32, 2.869], [0.522, 8.786, 10.785], [9.031, 6.187, 0.374], [4.009, 2.13, 2.463], [6.541, 4.06, 1.531], [1.151, 5.3, 5.599], [6.145, 6.841, 2.925], [10.044, 7.605, 3.095], [6.621, 4.859, 9.084], [8.856, 4.893, 6.853], [4.568, 9.498, 1.62], [6.813, 0.577, 7.285], [3.435, 3.633, 8.187], [8.834, 8.213, 8.42], [3.73, 6.344, 0.221], [5.537, 8.439, 9.067]]}}, "structure_relaxed_by_dft": {"cubic_cell_side_angstrom": 10.805, "positions_angstrom": {"Hf": [[7.054, 8.059, 5.803], [0.931, 4.317, 2.109], [5.864, 3.841, 5.511], [8.57, 4.899, 3.686], [9.385, 1.567, 2.273], [9.745, 10.743, 5.245], [1.681, 1.527, 0.02], [7.031, 10.518, 3.596], [10.461, 0.257, 8.161], [5.018, 1.292, 10.089], [4.003, 10.496, 4.779], [1.031, 5.963, 9.011], [9.526, 3.117, 10.065], [2.483, 7.251, 3.207]], "N": [[7.349, 6.017, 1.494], [10.049, 5.634, 2.275], [1.256, 3.783, 4.032], [3.121, 9.306, 3.272]], "O": [[7.416, 8.553, 9.952], [5.851, 2.086, 6.404], [4.333, 8.369, 10.75], [4.768, 4.837, 1.184], [10.773, 9.409, 4.051], [10.587, 4.866, 10.367], [6.946, 0.936, 9.266], [5.148, 0.387, 3.074], [10.464, 7.47, 9.404], [3.549, 8.236, 8.281], [8.312, 3.213, 2.507], [3.012, 6.185, 4.815], [0.729, 6.928, 4.226], [0.465, 0.867, 6.352], [8.233, 6.161, 9.125], [7.925, 3.791, 5.328], [6.766, 4.946, 7.134], [8.345, 10.582, 1.986], [2.463, 2.922, 1.261], [1.903, 7.315, 10.386], [5.251, 3.186, 9.141], [8.672, 3.439, 8.329], [0.671, 10.779, 0.958], [6.312, 8.865, 2.589], [7.274, 9.328, 7.512], [10.77, 5.157, 7.512], [5.521, 2.262, 1.034], [3.084, 1.757, 9.276], [5.937, 10.158, 5.419], [5.749, 7.425, 7.325], [8.781, 1.5, 0.27], [8.109, 6.95, 3.96], [2.662, 1.022, 3.677], [10.804, 2.674, 1.18], [9.579, 9.95, 9.646], [8.751, 0.796, 6.999], [7.754, 4.045, 10.692], [4.374, 4.721, 6.756], [2.688, 4.827, 9.567], [9.581, 8.092, 1.055], [3.31, 9.002, 5.97], [5.871, 10.484, 0.348], [2.247, 5.787, 1.782], [3.159, 0.786, 6.258], [8.381, 1.087, 4.164], [4.615, 3.05, 4.008], [2.124, 6.297, 7.28], [9.945, 5.148, 5.148], [1.081, 8.371, 1.958], [3.407, 0.472, 0.801], [4.843, 10.521, 8.508], [0.231, 1.884, 9.358], [8.525, 7.036, 6.685], [6.413, 4.827, 3.608], [5.496, 7.189, 4.87], [4.282, 7.295, 2.095], [8.268, 9.369, 4.747], [1.969, 3.425, 6.673], [10.084, 9.393, 7.053], [1.381, 10.164, 9.076], [5.273, 6.266, 9.616], [0.083, 1.086, 3.706]], "Zr": [[7.868, 10.464, 10.782], [3.911, 6.988, 6.519], [1.645, 2.095, 5.175], [2.995, 10.077, 7.766], [1.322, 10.305, 2.859], [0.529, 8.788, 10.757], [8.995, 6.214, 0.37], [3.98, 2.15, 2.42], [6.534, 4.036, 1.557], [1.143, 5.306, 5.602], [6.115, 6.819, 2.908], [9.98, 7.636, 3.108], [6.598, 4.831, 9.072], [8.834, 4.895, 6.889], [4.552, 9.475, 1.624], [6.795, 0.564, 7.278], [3.414, 3.607, 8.145], [8.836, 8.176, 8.366], [3.715, 6.305, 0.224], [5.519, 8.431, 9.07]]}}, "run_times": ["melt and quench on the learned potential PET-MAD-S 1.6 (with VASP's single points, to correct its pressure), 6 runs (95 to 101 atoms): 6,926 to 11,634 s each on 4 vCPUs (AMD EPYC).", "r²SCAN+rVV10 relaxation in VASP, 6 runs (95 to 101 atoms): 214 to 540 s each on 16 vCPUs (AMD EPYC, Intel Xeon).", "r²SCAN response to a field in VASP, 4 runs (95 to 100 atoms): 1,597 to 1,911 s each on 16 vCPUs (AMD EPYC, Intel Xeon).", "r²SCAN+rVV10 force constants in VASP, 4 runs (95 to 100 atoms): 559 to 881 s each on 16 vCPUs (Intel Xeon).", "r²SCAN+rVV10 elastic constants in VASP, 6 runs (95 to 101 atoms): 802 to 1,366 s each on 16 vCPUs (AMD EPYC, Intel Xeon).", "HSE06 levels in VASP, 4 runs (95 to 100 atoms): 126 to 337 s each on 16 vCPUs (AMD EPYC, Intel Xeon).", "r²SCAN optical spectrum in VASP, 4 runs (95 to 100 atoms): 350 to 1,339 s each on 16 vCPUs (AMD EPYC)."]}